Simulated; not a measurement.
{"subject": "Diffusion of one Sn adatom on Hf(0001)", "series": ["Adatoms on Hf(0001), in which the adatom changes", "Sn adatoms on metals' close-packed faces, in which the substrate's metal changes"], "substrate": "The cell has Hf₆₄ and one adatom, in 12.64 × 12.64 Å at 60°, and is 22.8 Å high. It was cut from the hcp crystal (a = 3.160 Å in PBEsol, and r²SCAN+rVV10's c/a of 1.577), with close-packed rows along x, and its lowest 32 atoms are held. The clean slab was relaxed in each semilocal method, also from one random shake, which found nothing lower by over 0.02 eV. No other reconstruction was tried, whatever the real face does.", "method": {"PBEsol": "Plane-wave PAW in the DFT code, with a cutoff of 420 eV (the middle of a smooth one), 3 × 3 k-points centred on Γ, Gaussian smearing of 0.15 eV extrapolated to zero, and a dipole correction. Sites and saddles were run without spin, unless a test of each found a lower magnetic state. Each site and saddle is converged to 0.03 eV/Å on DFT's own forces, and each saddle's DFT curvature along its path is negative or nearly zero, unless a doubt says otherwise. Forces had an SCF tolerance of 1e-6 eV an atom, which is looser than the default. Each energy had the default, and the program's search for lower electronic states. In a magnetic slab that search keeps the order of the slab's moments.", "r²SCAN+rVV10": "Converged in the same way at its own lattice constant (+0.8%), with a cutoff of 450 eV. Its points began at PBEsol's, and it had no search of its own for other sites or paths.", "RPBE": "Converged in the same way at its own lattice constant (+2.3%), with a cutoff of 420 eV. Its points began at PBEsol's, and it had no search of its own for other sites or paths.", "search": "The learned potential PET-MAD-S v1.6.0 and then PET-OMAD-S v1.0.0, corrected to this case's 13 PBEsol points, proposed the structures. From 6 unlike places it found 2 sites and traced 2 paths between sites, and 4 exchanges with one surface atom, of which DFT followed the lowest if it came within about 0.6 eV of the hops. Every energy here is DFT's, but which sites a saddle joins, and the stability of each point in other directions, rest on that corrected potential. An exchange that DFT didn't follow can still end far below the adatom's lowest site.", "left_out": "The energies have no zero-point or thermal part, and no spin–orbit coupling. The cell is neutral, and the surface has no defects but those named."}, "known_errors": ["Against 87 measured barriers on flat faces, mostly of metals, r²SCAN+rVV10's median error is 26% (0.08 eV), more often too high than too low, which misses our mark of 20%. Between cases that share an adatom or a substrate and differ by over 0.1 eV, it has the right order in 169 of 186 pairs, with a mean error of 47% of the mean difference. The measurements have errors too, and those of different laboratories sometimes differ severalfold. On the 67 that all three have, the median errors are 25% in r²SCAN+rVV10, 26% in PBEsol and 19% in RPBE.", "Against 26 measured adsorption energies of metal atoms, nearly all on metals, r²SCAN+rVV10's median error is 26% (0.53 eV; always guessing the measured median gives 15%), and it binds too strongly in 21. That misses our mark of 10%.", "A harder search from other starts, begun on another potential, was made for 24 random cases of this sort. It changed none of 31 barriers by over 0.03 eV, and 2 more had a value in only one of the searches. Rearranged structures are only met by chance, and it met one over 0.1 eV below the usual search's lowest in 1 of those cases. In one its lowest site was 1.6 eV (20%) higher.", "In 15 random cases on flat metals, two more layers with a finer k-mesh and more vacuum changed barriers by a mean of 0.01 eV (2% of their mean size) and at most 0.03 eV, and adsorption energies by a mean of 0.04 eV (1% or less of their mean size) and at most 0.14 eV. In 1 case the larger cell gave no barrier. In one more the two cells' lowest sites were unlike structures, 2.8 eV apart.", "In 11 random cases on flat metals, a wider cell changed barriers by a mean of 0.01 eV (3% of their mean size) and at most 0.07 eV, and adsorption energies by a mean of 0.04 eV (1% of their mean size) and at most 0.11 eV. In one more the two cells' lowest sites were unlike structures, 1.1 eV apart."], "meanings": "An adsorption energy is from the clean slab and the free atom, and is negative where the atom binds. A barrier for hopping is the highest saddle on the lowest route that was found from the adatom's lowest site to a copy of it, less that site's energy. A structure counts as rearranged, and not as a site, if an atom of the slab has left its place, or if the adatom lies over 2 Å below where it would touch the slab from above (by covalent radii).", "doubts": ["Some of these results are doubtful; see the notes after them."], "energies_eV": {"barrier for hopping, in the easiest direction": {"PBEsol": 0.167, "r²SCAN+rVV10": 0.191, "RPBE": 0.162}, "adsorption energy": {"PBEsol": -4.39, "r²SCAN+rVV10": -4.436, "RPBE": -3.645}}, "agreement_between_methods": ["The barrier for hopping spans 0.029 eV among these 3 methods, or 17% of their mean size.", "The adsorption energy spans 0.791 eV among these 3 methods, or 19% of their mean size.", "They agree on the sign of each energy that more than one of them gives."], "rates_per_second": {"about": "At 25, 100, 250 and 400 °C, for crossing one copy of that saddle from the site that its barrier counts from, by transition-state theory with no tunnelling or recrossing. Every method takes PBEsol's prefactors, which treat the adatom alone, on a held slab, as a quantum harmonic oscillator. The prefactors haven't been checked against measurements, and an error of 0.1 eV in a barrier changes a rate 49-fold at 25 °C and 5.6-fold at 400 °C.", "hopping, in the easiest direction": {"prefactor": "1.7e12, 1.7e12, 1.7e12, 1.7e12 (from vibrations of 1.8, 1.8 and 3.6 THz at the site, and 1.8 and 3.6 THz across the saddle)", "note": "The barrier is under 3 kT from 400 °C in PBEsol and RPBE. The motion is then no longer by separate hops, and the rate is only a scale.", "PBEsol": "2.6e9, 9.6e9, 4.3e10, 9.7e10", "r²SCAN+rVV10": "1.0e9, 4.6e9, 2.5e10, 6.4e10", "RPBE": "3.2e9, 1.1e10, 4.8e10, 1.1e11", "fastest_over_slowest": "3.1, 2.5, 1.9, 1.6"}}, "routes_in_PBEsol": {"barrier for hopping, in the easiest direction": "Routes of this height span the whole plane. On the corrected potential one of them has 2 moves, of 1.8 and 1.8 Å, and advances by (1.6, 2.7) Å."}, "sites_and_saddles_in_PBEsol": {"lowest site": {"place": "an hcp hollow (above an atom of the second layer)", "nearest_neighbours_A": "3 Hf at 2.93", "height_over_the_clean_slab's_outermost_atom_A": 2.3, "most_displaced_atom_of_the_slab": "Hf, by 0.08 Å", "adatom's_Hirshfeld_moment_muB": 0.0, "change_in_the_work_function_eV": 0.06, "atoms_around_the_adatom_A": "Sn 0.00 0.00 0.00; Hf 1.55 -0.90 -2.32; Hf 0.00 1.80 -2.32; Hf -1.56 -0.90 -2.32; Hf 3.17 1.83 -2.24; Hf 0.00 -3.66 -2.24; Hf -3.17 1.83 -2.24"}, "saddle of the hop": {"energy_over_the_lowest_site_eV": 0.167, "place": "0.3 Å from a bridge", "nearest_neighbours_A": "2 Hf at 2.88, 1 Hf at 3.26", "height_over_the_clean_slab's_outermost_atom_A": 2.29, "most_displaced_atom_of_the_slab": "Hf, by 0.14 Å", "adatom's_Hirshfeld_moment_muB": 0.0, "change_in_the_work_function_eV": 0.05, "adatom's_rough_share_of_the_motion_along_the_path": 0.97, "atoms_around_the_adatom_A": "Sn 0.00 0.00 0.00; Hf 1.04 1.22 -2.39; Hf -0.53 -1.51 -2.39; Hf -2.08 1.20 -2.21; Hf 2.53 -1.46 -2.18; Hf -3.71 -1.48 -2.25; Hf -0.57 3.96 -2.25"}, "other site 1": {"energy_over_the_lowest_site_eV": 0.145, "place": "an fcc hollow (above no atom of the second layer)", "nearest_neighbours_A": "3 Hf at 2.94", "height_over_the_clean_slab's_outermost_atom_A": 2.26, "most_displaced_atom_of_the_slab": "Hf, by 0.08 Å", "adatom's_Hirshfeld_moment_muB": 0.0, "change_in_the_work_function_eV": 0.06, "atoms_around_the_adatom_A": "Sn 0.00 0.00 0.00; Hf 0.00 -1.83 -2.30; Hf -1.58 0.92 -2.30; Hf 1.58 0.92 -2.30; Hf 3.12 -1.80 -2.20; Hf -3.13 -1.80 -2.19; Hf 0.00 3.61 -2.20"}}, "clean_surface": {"work_function_eV": {"PBEsol": 4.44, "r²SCAN+rVV10": 4.34, "RPBE": 4.19}, "top_layer's_d_band_centre_from_the_Fermi_level_eV": {"PBEsol": {"Hf": 1.63}}, "largest_Hirshfeld_moment_of_an_atom_muB": {"PBEsol": 0.0, "r²SCAN+rVV10": 0.88, "RPBE": 0.59}}, "free_atom": {"moment_muB": {"PBEsol": 2.0, "r²SCAN+rVV10": 2.0, "RPBE": 2.0}, "has_fractional_occupations_in": ["PBEsol"]}, "notes_on_the_results": {"doubts": ["The clean slab is magnetic in r²SCAN+rVV10 (up to 0.88 μB on an atom) and RPBE (up to 0.59 μB on an atom), but not in PBEsol. That magnetism may be an error of the functional, which its values then carry."]}, "run_times": ["r²SCAN+rVV10 relaxation of a bulk metal in the DFT code (2 atoms): 16 s on 8 vCPUs (AMD EPYC).", "r²SCAN+rVV10 relaxation of a clean slab (64 atoms): 4,021 s on 16 vCPUs (AMD EPYC).", "PBEsol relaxation of a bulk metal in the DFT code (2 atoms): 10 s on 8 vCPUs (AMD EPYC).", "PBEsol relaxation of a clean slab, 2 runs (64 atoms): 178 to 655 s each on 16 vCPUs (AMD EPYC).", "search for sites and paths on the learned potential PET-MAD-S v1.6.0 (65 atoms): 271 s on 8 vCPUs (AMD EPYC).", "PBEsol single points that steer the search in the DFT code, 2 runs (65 atoms): 14 to 19 s each on one H100.", "search for sites and paths on the learned potential PET-OMAD-S v1.0.0, corrected to the DFT points so far, 3 runs (65 atoms): 86 to 355 s each on 8 vCPUs (AMD EPYC, Intel Xeon).", "PBEsol points that settle a minimum, and its search for lower states, in the DFT code, 2 runs (65 atoms): 46 to 76 s each on one H100.", "PBEsol points that settle a saddle, and its search for lower states, in the DFT code (65 atoms): 69 s on one H100.", "PBEsol single point of a clean slab, with the search for lower states, in the DFT code (64 atoms): 679 s on 16 vCPUs (AMD EPYC).", "PBEsol states of a free atom in the DFT code (1 atoms): 70 s on 8 vCPUs (AMD EPYC).", "PBEsol single points for the adatom's vibrations in the DFT code, 2 runs (65 atoms): 24 to 25 s each on one H100.", "r²SCAN+rVV10 single point of a clean slab, with the search for lower states, in the DFT code (64 atoms): 1,339 s on 16 vCPUs (AMD EPYC).", "r²SCAN+rVV10 states of a free atom in the DFT code (1 atoms): 148 s on 8 vCPUs (AMD EPYC).", "r²SCAN+rVV10 points that settle a minimum, and its search for lower states, in the DFT code, 2 runs (65 atoms): 78 to 80 s each on one H100.", "r²SCAN+rVV10 points that settle a saddle, and its search for lower states, in the DFT code (65 atoms): 122 s on one H100.", "RPBE relaxation of a bulk metal in the DFT code (2 atoms): 22 s on 8 vCPUs (AMD EPYC).", "RPBE relaxation of a clean slab, 2 runs (64 atoms): 407 to 859 s each on 16 vCPUs (AMD EPYC).", "RPBE single point of a clean slab, with the search for lower states, in the DFT code (64 atoms): 857 s on 16 vCPUs (AMD EPYC).", "RPBE states of a free atom in the DFT code (1 atoms): 39 s on 8 vCPUs (AMD EPYC).", "RPBE points that settle a minimum, and its search for lower states, in the DFT code, 2 runs (65 atoms): 63 to 73 s each on one H100.", "RPBE points that settle a saddle, and its search for lower states, in the DFT code (65 atoms): 87 s on one H100."]}